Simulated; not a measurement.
{"formula": "Na2CdCoO4", "space_group": "I-4", "property": "relaxed structure and formation energy", "method": {"name": "r²SCAN+U (U = 2.3 eV on Co)", "program": "dft", "known_error": "On oxides and halides with a U in our tests, it missed measured formation enthalpies by 0.03 eV per atom and volumes by 1% on average. Its competing phases and elements may have used any of our builds. Put on one zero, their energies agreed within 0.13 meV per atom in nine of ten, but about one magnetic run in fifty ended in another state."}, "notes": ["A learned potential took the relaxation's first steps, and DFT finished it. No distortion of lower symmetry was looked for, except any that an order of spins or orbitals brings, so the crystal may be unstable against one.", "The hull is built from a list of measured and predicted phases of these elements, in the same method. Most of those were relaxed by a learned potential and then loosely by DFT, which in a few left the potential's cell as it was.", "The energies of the metals with a U, and of O₂, F₂ and Cl₂, each have a shift that is fitted to measured formation enthalpies.", "A label such as Na1 counts that element's sites, in the structure's order.", "The formation energy is relative to bcc Na, hcp Cd, Co's fitted energy and O₂'s fitted energy.", "Our list of phases has no other structure of this formula, so none was compared.", "Its gap is called direct or indirect in the zone of the magnetic cell, which is 4 times as large as the crystal's primitive cell and folds its bands.", "In our tests on oxides, the gap in r²SCAN with a U missed measured ones by 0.5 eV on average, and was about as often too wide as too narrow.", "r²SCAN+U can choose the wrong magnetic order, or give one to a crystal that really has none."], "caution": "Some of these results are doubtful; see the notes after them.", "structure": {"cell": {"a": 5.544, "c": 6.731}, "sites": [["Na", "2a", 0, 0, 0], ["Na", "2c", 0, 0.5, 0.25], ["Cd", "2b", 0, 0, 0.5], ["Co", "2d", 0, 0.5, 0.75], ["O", "8g", 0.2038, 0.2726, 0.6685]], "relaxed_in": "r²SCAN+U (U = 2.3 eV on Co)", "before_relaxation": {"source": "a calculated one from the Alexandria database", "space_group": "I-4", "cell": {"a": 5.596, "c": 7.004}, "sites": [["Na", "2a", 0, 0, 0], ["Na", "2c", 0, 0.5, 0.25], ["Cd", "2b", 0, 0, 0.5], ["Co", "2d", 0, 0.5, 0.75], ["O", "8g", 0.2017, 0.2745, 0.6652]]}}, "values": {"formation_energy_eV_per_atom": -1.308, "energy_above_hull_meV_per_atom": 109, "band_gap_eV": 1.36, "gap_is_direct": true, "least_direct_gap_eV": 1.36, "density_g_per_cm3": 4.52, "volume_Å3_per_atom": 12.93, "magnetic_order": "antiferromagnetic", "kind_of_order_is_decided_in_this_method": true, "net_moment_μB_per_formula_unit": 0.0, "dimensions_of_bonding": 3, "is_polar": false, "nearest_neighbours_Å": {"Co–O": 1.78, "Cd–O": 2.2, "Na–O": 2.3}, "neighbours": {"Na1": "8 O (4 at 2.36 and 4 at 2.92 Å)", "Na2": "4 O at 2.30 Å [NaO₄, with angles of 93 and 152°]", "Cd": "4 O at 2.20 Å [CdO₄ tetrahedron, angles 105 to 118°]", "Co": "4 O at 1.78 Å [CoO₄, with angles of 95 and 144°]", "O": "1 Co at 1.78 Å, 1 Cd at 2.20 Å and 3 Na (1 at 2.30, 1 at 2.36 and 1 at 2.92 Å)"}, "shortest_distances_of_other_pairs_Å": {"Na–Na": 3.24, "Na–Cd": 3.24, "Na–Co": 3.24, "Cd–Co": 3.24}, "lowest_mixture_of_other_formulas": [{"formula": "NaCoO2", "space_group": "R-3m", "share_of_atoms": 0.375, "formation_energy_eV_per_atom": -1.532, "structure_is_from": "the Materials Project"}, {"formula": "Na4CoO4", "space_group": "P-1", "share_of_atoms": 0.281, "formation_energy_eV_per_atom": -1.494, "structure_is_by_analogy": true}, {"formula": "CdO", "space_group": "Fm-3m", "share_of_atoms": 0.25, "formation_energy_eV_per_atom": -1.331, "structure_is_from": "the Materials Project"}, {"formula": "NaO2", "space_group": "Pnnm", "share_of_atoms": 0.094, "formation_energy_eV_per_atom": -0.954, "structure_is_from": "the Materials Project"}], "energy_above_that_mixture_meV_per_atom": 109}, "notes_on_the_results": {"notes": ["Through its 8 O, Na1 shares edges with 4 Na, 2 Cd and 4 Co, and corners with 8 Na and 4 Cd. Through its 4 O, Na2 shares edges with 4 Na, and corners with 4 Cd and 4 Co. Through its 4 O, Cd shares edges with 2 Na, and corners with 8 Na and 4 Co. Through its 4 O, Co shares edges with 4 Na, and corners with 4 Na and 4 Cd.", "Occupations of the d shells' natural orbitals, out of 1 for each spin, with U = 2.3 eV on Co: Co, majority 1.00 × 2, 0.99, 0.98, 0.68 and minority 0.97, 0.50, 0.31, 0.29 × 2.", "The electrons with a U may settle in several states, and this is the lowest that a search found in this cell."]}, "run_times": {"relaxation_and_ground_state": ["The learned potential PET-OMat, first guess at the structure, which DFT may not use (8 atoms): 9 s on 4 vCPUs (Intel Xeon).", "r²SCAN+U single point, 11 runs (spin-polarised): from 10 s (8 atoms, 96 k-points) to 44 s (8 atoms, 8×8×8 k-mesh) on 4 vCPUs (Intel Xeon), summing to 4.2 min.", "r²SCAN+U single point, 6 runs (spin-polarised): from 10 s (16 atoms, 96 k-points, light settings) to 50 s (32 atoms, 128 k-points) on 16 vCPUs (Intel Xeon), summing to 2.2 min.", "r²SCAN+U search for the lowest filling of the orbitals, 2 runs (spin-polarised, light settings): 20 s (8 atoms, 3×3×3 k-mesh) and 26 s (32 atoms, 2×2×2 k-mesh) on 4 vCPUs (Intel Xeon).", "r²SCAN+U relaxation (8 atoms, 192 k-points, spin-polarised, 6 steps): 12 s on 16 vCPUs (Intel Xeon).", "r²SCAN+U single point (8 atoms, 192 k-points, light settings): 14 s on 4 vCPUs (Intel Xeon).", "r²SCAN+U single point with band energies, 2 runs (32 atoms, 128 k-points, spin-polarised): 42 s (bands at 24 k-points) and 50 s (bands at 13 k-points) on 16 vCPUs (Intel Xeon).", "Together these used 85 vCPU-minutes."]}}